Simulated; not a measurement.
{"formula": "MnCl3F4", "space_group": "P-1", "property": "electric field gradients and quadrupole couplings", "method": {"name": "r²SCAN+rVV10", "program": "dft", "known_error": "In our tests on 74 crystals, none a known magnet or with a U, 83 quadrupole couplings lay typically 10% from the measured ones, but small ones can be far off, and in four salts with nearly degenerate d orbitals Fe's Mössbauer splittings were mostly 1.6 to 3 times too large."}, "notes": ["The gradients are for atoms at rest. Vzz is the tensor's principal value of largest size. A coupling is the size of eQVzz/h, for the isotope's tabulated quadrupole moment Q (Stone, IAEA, INDC(NDS)-0833, 2021). A site's number counts its element's sites in the structure's order.", "The gradients are those of the magnetic state, whose order, uneven filling of the orbitals or slight distortion can give a site a gradient or an asymmetry that the structure's symmetry forbids. Where it makes a site's atoms differ, the largest is given. An NQR line leaves out the hyperfine field of that order, which would split it.", "The remaining notes are on the crystal's structure and ground state.", "Without a U, r²SCAN+rVV10 can turn an insulating oxide or halide with moments into a metal.", "r²SCAN+rVV10 can give a metal moments that are too large, or that the real one lacks, and can choose the wrong order."], "caution": "Some of these results are doubtful; see the notes after them.", "values": {"sites": {"Mn": {"Vzz_1e21_V_per_m2": 2.23, "asymmetry": 0.48, "isotope": "55Mn", "quadrupole_coupling_size_MHz": 17.8, "highest_NQR_line_MHz": 5.12}, "Cl1": {"Vzz_1e21_V_per_m2": 52.6, "asymmetry": 0.14, "Vzz_axis": "towards a neighbouring Cl", "isotope": "35Cl", "quadrupole_coupling_size_MHz": 104, "highest_NQR_line_MHz": 52.1}, "Cl2": {"Vzz_1e21_V_per_m2": 53.6, "asymmetry": 0.18, "Vzz_axis": "towards a neighbouring Cl", "isotope": "35Cl", "quadrupole_coupling_size_MHz": 106, "highest_NQR_line_MHz": 53.3}, "Cl3": {"Vzz_1e21_V_per_m2": 53.8, "asymmetry": 0.15, "Vzz_axis": "towards a neighbouring Cl", "isotope": "35Cl", "quadrupole_coupling_size_MHz": 106, "highest_NQR_line_MHz": 53.4}, "F1": {"Vzz_1e21_V_per_m2": -9.08, "asymmetry": 0.83}, "F2": {"Vzz_1e21_V_per_m2": 14.8, "asymmetry": 0.07}, "F3": {"Vzz_1e21_V_per_m2": 15.1, "asymmetry": 0.04}, "F4": {"Vzz_1e21_V_per_m2": 19.5, "asymmetry": 0.01}}}, "structure": {"cell": {"a": 3.768, "b": 8.927, "c": 9.462, "alpha": 113.82, "beta": 93.2, "gamma": 89.15}, "sites": [["Mn", "2i", 0.0158, 0.1064, 0.1702], ["Cl", "2i", 0.5743, 0.6186, 0.3967], ["Cl", "2i", 0.6195, 0.1884, 0.6328], ["Cl", "2i", 0.6063, 0.5985, -0.0042], ["F", "2i", -0.0055, 0.1203, -0.0276], ["F", "2i", 0.0412, 1.0587, 0.3306], ["F", "2i", 0.0198, 0.3165, 0.2704], ["F", "2i", 0.485, 0.9006, 0.8401]], "relaxed_in": "r²SCAN+rVV10", "starting_structure": "a calculated one from the Alexandria database"}, "ground_state": {"method": "r²SCAN+rVV10", "program": "dft", "energy_above_hull_meV_per_atom": 28, "magnetic_order": "antiferromagnetic"}, "notes_on_the_results": {"notes": ["By Löwdin's projections, Cl1's p orbital along the axis of Vzz holds 1.07 electrons, and the two across it 1.94 each on average; Cl2's p orbital along the axis of Vzz holds 1.05 electrons, and the two across it 1.93 each on average; Cl3's p orbital along the axis of Vzz holds 1.06 electrons, and the two across it 1.95 each on average. These counts move charge from anions to cations, so they compare only between sites with like neighbours, and to about 0.03 electron. In our tests such counts followed large changes of a gradient, but not always those of about 10%.", "At Mn, F1, F2, F3 and F4, a coarser mesh of k-points may change the gradient by up to a quarter, or by 0.04 × 10²¹ V/m² where it is small.", "Where the asymmetry is near 1, Vzz's sign and axis say little.", "The remaining notes are on the crystal's structure and ground state.", "The crystal's relaxation moved far from the starting structure."]}, "run_times": {"this_property": ["r²SCAN+rVV10 single point with electric field gradients, 2 runs (32 atoms, spin-polarised): 4.0 min (96 k-points) and 8.4 min (192 k-points) on 16 vCPUs (Intel Xeon).", "r²SCAN+rVV10 single point (32 atoms, 160 k-points, spin-polarised): 7.1 min on 16 vCPUs (Intel Xeon).", "Together these used 5.2 vCPU-hours."]}}